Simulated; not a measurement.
{"formula": "Ho2NiGe6", "space_group": "Amm2", "property": "Bader charges", "method": {"name": "r²SCAN, with Bader's analysis of the density", "program": "our DFT code", "known_error": "In our tests on ten compounds of lanthanides with 4f in the core, our DFT code's charge on the lanthanide was 0.03 to 0.08 e higher than VASP's, and no other element's differed by more."}, "notes": ["Sites are numbered by element in the order of the structure's list, and are given only where an element's atoms differ by 0.05 e or more.", "A Bader charge is not an oxidation state: in a salt it's usually smaller, and in an alloy it also counts how the atoms share the space.", "Our own script averages the atoms' charges, and gives any maximum of the density on a bond between two like atoms of a non-metal or metalloid to those atoms.", "Electrons between the atoms, as in an electride, count as an atom's unless the density has a maximum there.", "The remaining notes are on the crystal's structure and ground state.", "Ho is calculated as trivalent, with its 4f electrons held in the core, so their moment and levels are left out. Its PAW file is pslibrary's, regenerated with an added f projector that was set by agreement with VASP."], "structure": {"cell": {"a": 4.024, "b": 3.956, "c": 21.283}, "sites": [["Ho", "2a", 0, 0, 0], ["Ho", "2a", 0, 0, 0.3345], ["Ni", "2b", 0.5, 0, 0.5572], ["Ge", "2a", 0, 0, 0.6135], ["Ge", "2a", 0, 0, 0.7295], ["Ge", "2b", 0.5, 0, 0.1141], ["Ge", "2b", 0.5, 0, 0.2307], ["Ge", "2b", 0.5, 0, 0.4501], ["Ge", "2b", 0.5, 0, 0.8768]], "relaxed_in": "r²SCAN", "starting_structure": "a calculated one from the Materials Project"}, "values": {"mean_charges_e": {"Ho": 1.57, "Ni": -0.58, "Ge": -0.43}, "charges_of_unlike_sites_e": {"Ho1": 1.61, "Ho2": 1.52, "Ge1": -0.13, "Ge2": -0.28, "Ge3": -0.08, "Ge4": -0.29, "Ge5": -0.89, "Ge6": -0.89}, "mean_basin_volumes_Å3": {"Ho": 16.2, "Ni": 13.9, "Ge": 20.5}}, "ground_state": {"method": "r²SCAN", "program": "our DFT code", "energy_above_hull_meV_per_atom": 20, "magnetic_order_without_4f_moments": "none"}, "run_times": {"this_property": ["Our DFT code, r²SCAN single point with Bader charges (9 atoms, 560 k-points): 69 s on 4 vCPUs (AMD EPYC)."]}}